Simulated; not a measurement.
{"formula": "RuSi", "space_group": "P2_13", "property": "point defect", "of": {"defect": "In on Si's site"}, "method": {"name": "r²SCAN supercell at one k-point, searched from several starting structures in PBEsol, corrected for its size, and set against HSE06's band edges, with the energies of the states that are stable or nearly so from a larger supercell of 160 atoms", "program": "VASP 6.6.1, with our DFT code for the band edges and the permittivity, and pydefect 0.10.1 for the correction", "known_error": "Twenty-four acceptors' levels were 0.26 eV from measured ones on average, and mostly too deep; formation energies were 0.5 eV off for Schottky and Frenkel pairs, nearly all in halides, and a like calculation of neutral oxygen vacancies was 0.8 eV off; those tests had no larger supercell, with which 21 acceptors' error fell from 0.22 to 0.16 eV."}, "notes": ["This method can miss carriers that trap themselves on low-spin Co in its oxides, so it may miss one on Ru here, and a shallow level may in truth be deep.", "Only the nearest neighbours are listed, so longer bonds may be left out.", "The remaining notes are on the crystal's structure and ground state.", "In an intermetallic compound, boride, carbide or silicide of a transition metal, the gap in r²SCAN can be too wide as well as too narrow."], "caution": "Some of these results are doubtful; see the notes after them.", "values": {"host_band_gap_eV": 0.74, "stable_charges": [0, -1], "transition_levels": [{"charges": "0/-1", "above_valence_band_eV": 0.01, "below_conduction_band_eV": 0.73, "kind": "shallow acceptor"}], "formation_energy_with_fermi_level_at_valence_band_top_eV": {"0": 1.75, "-1": 1.76}, "formation_energy_with_fermi_level_in_mid_gap_eV": 1.39, "growth_for_these_energies": {"favours_the_defect": "most", "chemical_potentials_from_elements_at_0_K_eV": {"In": -0.32, "Si": -1.32}, "in_equilibrium_with": ["elemental Ru", "solid RuIn₃ from the Materials Project"]}}, "structure": {"cell": {"a": 4.705}, "sites": [["Ru", "4a", 0.1207, 0.1207, 0.1207], ["Si", "4a", 0.4125, 0.4125, 0.4125]], "relaxed_in": "r²SCAN", "starting_structure": "a calculated one from the Materials Project"}, "ground_state": {"method": "r²SCAN", "program": "our DFT code", "energy_above_hull_meV_per_atom": 0, "magnetic_order": "none"}, "notes_on_the_results": {"notes": ["Charges from +1 to −1 were calculated, in a supercell of 72 atoms whose images lie 10.5 Å apart. There, at one mean-value k-point, away from Γ, VASP relaxed seven defect structures with PBEsol, and then, with r²SCAN, the best at each charge that the defect held. A relaxation stops, often at its first step in the second functional, once it is predicted to gain under 4 meV more in the first or 8 meV in the second, and that gain is counted. One that runs out of steps may have up to 50 meV left. The size correction (after Kumagai and Oba) uses a static permittivity of 46, from our DFT code's perturbation theory with r²SCAN. That functional gives this crystal a direct gap of only 0.40 eV, so the permittivity is a rough one, from a coarse k-mesh that avoids the points of high symmetry.", "Aligned by the mean electrostatic potential, HSE06's valence-band top lies 0.29 eV below r²SCAN's, and its conduction-band bottom 0.16 eV above r²SCAN's, whose gap is 0.29 eV with the supercell's settings. Unless it is said below, a deep level stays put while those edges move, so its depth changes by that edge's shift.", "With r²SCAN, VASP also relaxed the states that are stable or nearly so in a larger supercell, of 160 atoms whose images lie 14.1 Å apart, and corrected them likewise. That changed their energies by −0.01 eV at −1. The results include those changes, while the structures and any other state's energy are the first cell's. Counting from the valence-band top, the first cell alone gave (0/−1) shallow, about 0.01 eV from the valence-band top by a hydrogen-like model.", "The level (0/−1) is shallow: no deeper state of its hole was found by a search that began in PBEsol, and a hydrogen-like model with a calculated band mass of 1.5 free-electron masses binds it by roughly 0.01 eV.", "At a charge of −1, it has 7 Ru at 2.54 to 2.73 Å and 6 Si at 2.92 to 2.95 Å, where Si had 7 Ru at 2.38 to 2.70 Å and 6 Si at 2.92 Å."]}, "run_times": {"this_property": ["Our DFT code, r²SCAN single point (8 atoms, 5×5×5 k-mesh): 2 s on 4 vCPUs (AMD EPYC).", "Our DFT code, HSE06 single point with band energies, 3 runs (8 atoms, 128 k-points): from 31 s (bands at 3 k-points) to 77 s (bands at 10 k-points) on 16 vCPUs (AMD EPYC), summing to 3.0 min.", "Our DFT code, r²SCAN single point with band energies (8 atoms, 250 k-points, bands at 4 k-points): 3 s on 4 vCPUs (AMD EPYC).", "Our DFT code, r²SCAN DFPT permittivity and Born charges with their ground state (8 atoms, 5×5×5 k-mesh): 69 s on 4 vCPUs (AMD EPYC).", "Our DFT code, r²SCAN DFPT Γ-point phonons with their ground state (8 atoms, 5×5×5 k-mesh): 4.8 min on 4 vCPUs (AMD EPYC).", "pydefect, finite-size charge corrections, 7 runs: 2 s each on 4 vCPUs (AMD EPYC), summing to 14 s.", "Its runs, timed or not, include those on the perfect crystal, and any on an element, but not those behind its hull of competing phases."]}}